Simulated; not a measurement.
{"formula": "AgZnIn4", "space_group": "P4/mmm", "property": "optical response and colour of a metal", "method": {"name": "r²SCAN", "program": "dft", "known_error": "In our tests on 21 metals, its reflectance near 633 nm missed the measured one by 4 percentage points in the median, but by 19 to 28 in copper, TiN and AuAl₂, and in an earlier test by 38 in VN."}, "notes": ["The spectrum is that of independent particles, without local fields or spin–orbit coupling. The free electrons' damping isn't calculated, but taken as 0.1 eV. The transitions between bands are smeared by 0.1 eV, and their lifetimes, which would smooth peaks and dips, are left out.", "A reflectance is a flat surface's at normal incidence, and the colour is that of its mirror reflection in daylight. They and ε are means over polarisations. The film is free-standing and has that mean ε, and the sunlight is AM1.5G. The sphere is far smaller than the wavelength, and a value for a range is a mean over photon energy. The dip is the lowest clear local minimum from 390 to 750 nm, and its place is only rough.", "The lowest plasmon is taken as the first energy at which ε₁ rises through zero with an ε₂ under 2, or under 5 if that zero is sharp. The strongest peak of energy loss can lie far higher. Over 8 eV ε₁ often grazes zero, so the plasmon can be many eV wide, and another zero could have counted. Its energy hasn't been tested against measurement."], "values": {"unscreened_plasma_energy_of_free_electrons_eV": 7.46, "least_unscreened_plasma_energy_over_polarisations_eV": 7.13, "polarisation_of_plasmon_and_onset": "none, as they are those of the mean ε", "lowest_plasmon_eV": 10.81, "interband_onset_eV": null, "reflectance_percent": {"450 nm": 82, "550 nm": 85, "633 nm": 86, "650 nm": 86}, "permittivity_at_633_nm": {"ε1": -36, "ε2": 20}, "dip_in_reflectance": {"wavelength_nm": 400, "reflectance_percent": 75}, "interband_ε2": {"0.5 eV": 85, "0.75 eV": 40, "1 eV": 32, "1.25 eV": 47, "1.5 eV": 63, "2 eV": 18, "3 eV": 7.0, "5 eV": 2.1}, "plasmonic_quality_−ε1/ε2_at_633_nm": 1.8, "colour_CIELAB": {"L*": 94, "a*": -1, "b*": 3, "C*": 3}, "sunlight_absorbed_by_an_opaque_piece_percent": 18, "daylight_through_a_10_nm_film_percent": 17, "width_of_hyperbolic_range_eV": 0.0, "absorption_of_a_small_sphere_in_water_um2_per_um3": {"400 to 700 nm": 8.1, "700 to 1350 nm": 2.1}, "mean_interband_ε2_from_800_to_2500_nm": 48}, "structure": {"cell": {"a": 4.619, "c": 6.653}, "sites": [["Ag", "1a", 0, 0, 0], ["Zn", "1d", 0.5, 0.5, 0.5], ["In", "4i", 0, 0.5, 0.2537]], "relaxed_in": "r²SCAN", "starting_structure": "a guess, made by putting other elements into another crystal's structure, and relaxing or resizing it with learned potentials"}, "ground_state": {"method": "r²SCAN", "program": "dft", "energy_above_hull_meV_per_atom": 0, "magnetic_order": "none"}, "notes_on_the_results": {"notes": ["The free electrons' plasma energy is 7.46 eV (7.6 across c and 7.1 along c). With the transitions between bands, the lowest plasmon lies at 10.81 eV, where the mean ε₁ rises through zero and ε₂, with the free electrons' part, is 0.56.", "Up to 8 eV, the mean ε₂ of the transitions between bands has a local peak of 65 at 1.4 eV. It is already over 1 at 0.3 eV, the lowest energy that is looked at, so no onset is given. A clear window, in which it stays under 1 just above the plasmon, is looked for only where the plasmon lies under 5 eV.", "The absorption of a small sphere of it in water has no strong, clear peak between 0.5 and 5 eV, but rises to 186 μm² per μm³ by 5 eV. The sphere's plasmon needs ε₁ near −3.5 and a small ε₂."]}, "run_times": {"this_property": ["r²SCAN single point with independent-particle optics (6 atoms, 400 k-points, 100-point k-mesh for the optics, 85 bands, k·p interpolation between the k-points): 55 s on 4 vCPUs (AMD EPYC)."]}}